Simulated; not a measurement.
{"series": "Wurtzites with 4 B on cation sites, in a cell of 48 formula units, as a film at -3% strain", "what_changes": "the host", "about": "These values are gathered from the members' own records, and the series may have further members that aren't given here. A pair of members is compared in the methods that have both. The methods disagree on it if two put it in opposite orders, each by more than any stated margin, and it's otherwise too close to tell if one is within that margin. Signs are counted likewise. A percentage is null where the mean size is within the margin. Agreement between methods doesn't show that they're right.", "quantities": [{"quantity": "the wurtzite phase's gap, in eV", "methods_and_checks": ["DFT, from structures that the learned potential PET-MAD proposed. Each semilocal functional has its own relaxations, and any other method is a single point on those of r²SCAN+rVV10. A film is a bulk cell, strained from its own composition's stress-free wurtzite phase. The gap counts a defect's level. The nearest checks against measurements follow. The HSE06 gap, against AlScN, AlBN, AlYN and ZnMgO films: 12% off on 13 values (mark 10%); the changes are 39% off; 7 of 8 go the right way. This missed our marks."], "members": [{"member": "AlN", "r²SCAN+rVV10": 5.29, "r²SCAN": 5.3, "PBEsol": 4.48, "LDA": 4.59, "HSE06": 6.05}, {"member": "GaN", "r²SCAN+rVV10": 2.64, "r²SCAN": 2.64, "PBEsol": 2.15, "LDA": 2.38, "HSE06": 3.58}, {"member": "Al0.75Sc0.25N", "r²SCAN+rVV10": 2.83, "r²SCAN": 2.84, "PBEsol": 2.46, "LDA": 2.46, "HSE06": 3.63}, {"member": "Al0.67Sc0.33N", "r²SCAN+rVV10": 3.0, "r²SCAN": 2.99, "PBEsol": 2.56, "LDA": 2.56, "HSE06": 3.87}], "agreement": {"margin": 0.03, "all methods": {"on_each_member's_sign": {"agree": 4, "disagree": 0}, "on_each_pair's_order": {"agree": 6, "disagree": 0}}, "r²SCAN against r²SCAN+rVV10": {"on_each_member's_sign": {"agree": 4, "disagree": 0}, "on_each_pair's_order": {"agree": 6, "disagree": 0}, "mean_difference": 0.0025, "mean_absolute_difference_as_percent_of_the_mean_size": 0.2, "mean_absolute_difference_in_changes_between_members_as_percent_of_their_mean_size": 0.9}, "PBEsol against r²SCAN+rVV10": {"on_each_member's_sign": {"agree": 4, "disagree": 0}, "on_each_pair's_order": {"agree": 6, "disagree": 0}, "mean_difference": -0.527, "mean_absolute_difference_as_percent_of_the_mean_size": 15.3, "mean_absolute_difference_in_changes_between_members_as_percent_of_their_mean_size": 16.9}, "LDA against r²SCAN+rVV10": {"on_each_member's_sign": {"agree": 4, "disagree": 0}, "on_each_pair's_order": {"agree": 6, "disagree": 0}, "mean_difference": -0.443, "mean_absolute_difference_as_percent_of_the_mean_size": 12.9, "mean_absolute_difference_in_changes_between_members_as_percent_of_their_mean_size": 17.1}, "HSE06 against r²SCAN+rVV10": {"on_each_member's_sign": {"agree": 4, "disagree": 0}, "on_each_pair's_order": {"agree": 6, "disagree": 0}, "mean_difference": 0.842, "mean_absolute_difference_as_percent_of_the_mean_size": 24.5, "mean_absolute_difference_in_changes_between_members_as_percent_of_their_mean_size": 7.5}}}, {"quantity": "the barrier to uniform reversal by the layered hexagonal structure, in meV per formula unit", "methods_and_checks": ["DFT, from structures that the learned potential PET-MAD proposed. Each semilocal functional has its own relaxations, and any other method is a single point on those of r²SCAN+rVV10. A film is a bulk cell, strained from its own composition's stress-free wurtzite phase. A barrier is its top over the starting state, so it leaves out the larger climb from any lower structure on the way. Barriers have no measured values. The nearest checks against measurements follow, for r²SCAN+rVV10. The steepest slope of a uniform reversal's energy against its polarisation, in stress-free cells, against alloy films' coercive fields: 4.0 times as large on 9 values (mark 50%). This missed our marks. In clamped AlScN it's 6 times. Films switch by nuclei and moving walls. That slope's relative changes, against those of coercive fields: the changes are 39% off; 12 of 14 go the right way. This met our marks."], "members": [{"member": "AlN", "r²SCAN+rVV10": 590.7, "r²SCAN": 579.4, "PBEsol": 569.2, "LDA": 592.3, "HSE06": 582.2}, {"member": "GaN", "r²SCAN+rVV10": 567.5, "r²SCAN": 532.6, "PBEsol": 540.7, "LDA": 582.1, "HSE06": 530.4}, {"member": "Al0.75Sc0.25N", "r²SCAN+rVV10": 344.3, "r²SCAN": 346.6, "PBEsol": 313.7, "LDA": 318.2, "HSE06": 339.9}, {"member": "Al0.67Sc0.33N", "r²SCAN+rVV10": 344.9, "r²SCAN": 352.5, "PBEsol": 304.0, "LDA": 301.9, "HSE06": 342.2}], "agreement": {"margin": 2.0, "all methods": {"on_each_member's_sign": {"agree": 4, "disagree": 0}, "on_each_pair's_order": {"agree": 5, "disagree": 1}}, "r²SCAN against r²SCAN+rVV10": {"on_each_member's_sign": {"agree": 4, "disagree": 0}, "on_each_pair's_order": {"agree": 5, "disagree": 0, "too_close_to_tell": 1}, "mean_difference": -9.08, "mean_absolute_difference_as_percent_of_the_mean_size": 3.0, "mean_absolute_difference_in_changes_between_members_as_percent_of_their_mean_size": 14.7}, "PBEsol against r²SCAN+rVV10": {"on_each_member's_sign": {"agree": 4, "disagree": 0}, "on_each_pair's_order": {"agree": 5, "disagree": 0, "too_close_to_tell": 1}, "mean_difference": -29.9, "mean_absolute_difference_as_percent_of_the_mean_size": 6.5, "mean_absolute_difference_in_changes_between_members_as_percent_of_their_mean_size": 6.4}, "LDA against r²SCAN+rVV10": {"on_each_member's_sign": {"agree": 4, "disagree": 0}, "on_each_pair's_order": {"agree": 5, "disagree": 0, "too_close_to_tell": 1}, "mean_difference": -13.2, "mean_absolute_difference_as_percent_of_the_mean_size": 4.6, "mean_absolute_difference_in_changes_between_members_as_percent_of_their_mean_size": 20.8}, "HSE06 against r²SCAN+rVV10": {"on_each_member's_sign": {"agree": 4, "disagree": 0}, "on_each_pair's_order": {"agree": 5, "disagree": 0, "too_close_to_tell": 1}, "mean_difference": -13.2, "mean_absolute_difference_as_percent_of_the_mean_size": 2.9, "mean_absolute_difference_in_changes_between_members_as_percent_of_their_mean_size": 11.2}}}, {"quantity": "the barrier on the lowest free path found, in meV per formula unit", "methods_and_checks": ["DFT, from structures that the learned potential PET-MAD proposed. Each semilocal functional has its own relaxations, and any other method is a single point on those of r²SCAN+rVV10. A film is a bulk cell, strained from its own composition's stress-free wurtzite phase. A barrier is its top over the starting state, so it leaves out the larger climb from any lower structure on the way. On a free path the rows of atoms needn't reverse in step, so its barrier depends on the cell's size. The main method is r²SCAN+rVV10. The other methods have only the saddle that is highest in the main one. Barriers have no measured values. The nearest checks against measurements follow, for r²SCAN+rVV10. The steepest slope of a uniform reversal's energy against its polarisation, in stress-free cells, against alloy films' coercive fields: 4.0 times as large on 9 values (mark 50%). This missed our marks. In clamped AlScN it's 6 times. Films switch by nuclei and moving walls. That slope's relative changes, against those of coercive fields: the changes are 39% off; 12 of 14 go the right way. This met our marks."], "members": [{"member": "AlN", "r²SCAN+rVV10": 94.7, "r²SCAN": 88.1, "PBEsol": 94.1, "LDA": 98.4, "HSE06": 91.2}, {"member": "GaN", "r²SCAN+rVV10": 129.6, "r²SCAN": 121.3, "PBEsol": 124.2, "LDA": 134.3, "HSE06": 118.8}, {"member": "Al0.75Sc0.25N", "r²SCAN+rVV10": 55.5, "r²SCAN": 55.2, "PBEsol": 45.4, "LDA": 44.4, "HSE06": 49.3}, {"member": "Al0.67Sc0.33N", "r²SCAN+rVV10": 39.4, "r²SCAN": 35.8, "PBEsol": 39.9, "LDA": 43.4, "HSE06": 36.7}], "agreement": {"margin": 2.0, "all methods": {"on_each_member's_sign": {"agree": 4, "disagree": 0}, "on_each_pair's_order": {"agree": 5, "disagree": 0, "too_close_to_tell": 1}}, "r²SCAN against r²SCAN+rVV10": {"on_each_member's_sign": {"agree": 4, "disagree": 0}, "on_each_pair's_order": {"agree": 6, "disagree": 0}, "mean_difference": -4.7, "mean_absolute_difference_as_percent_of_the_mean_size": 5.9, "mean_absolute_difference_in_changes_between_members_as_percent_of_their_mean_size": 8.7}, "PBEsol against r²SCAN+rVV10": {"on_each_member's_sign": {"agree": 4, "disagree": 0}, "on_each_pair's_order": {"agree": 6, "disagree": 0}, "mean_difference": -3.9, "mean_absolute_difference_as_percent_of_the_mean_size": 5.2, "mean_absolute_difference_in_changes_between_members_as_percent_of_their_mean_size": 11.8}, "LDA against r²SCAN+rVV10": {"on_each_member's_sign": {"agree": 4, "disagree": 0}, "on_each_pair's_order": {"agree": 5, "disagree": 0, "too_close_to_tell": 1}, "mean_difference": 0.325, "mean_absolute_difference_as_percent_of_the_mean_size": 7.4, "mean_absolute_difference_in_changes_between_members_as_percent_of_their_mean_size": 15.4}, "HSE06 against r²SCAN+rVV10": {"on_each_member's_sign": {"agree": 4, "disagree": 0}, "on_each_pair's_order": {"agree": 6, "disagree": 0}, "mean_difference": -5.8, "mean_absolute_difference_as_percent_of_the_mean_size": 7.3, "mean_absolute_difference_in_changes_between_members_as_percent_of_their_mean_size": 8.7}}}, {"quantity": "the polarisation that reverses by the layered hexagonal structure, in μC/cm²", "methods_and_checks": ["DFT, from structures that the learned potential PET-MAD proposed. Each semilocal functional has its own relaxations, and any other method is a single point on those of r²SCAN+rVV10. A film is a bulk cell, strained from its own composition's stress-free wurtzite phase. The nearest checks against measurements follow, for r²SCAN+rVV10. The polarisation, against the remanent one of AlScN, AlBN, AlYN, AlGdN, GaScN and ZnMgO films: 7% off on 15 values (mark 10%); the changes are 37% off; 6 of 6 go the right way. This met our marks."], "members": [{"member": "AlN", "r²SCAN+rVV10": 153.3, "r²SCAN": 152.8, "PBEsol": 152.8, "LDA": 155.4}, {"member": "GaN", "r²SCAN+rVV10": 150.8, "r²SCAN": 149.6, "PBEsol": 150.6, "LDA": 154.0}, {"member": "Al0.75Sc0.25N", "r²SCAN+rVV10": 137.0, "r²SCAN": 136.9, "PBEsol": 136.3, "LDA": 138.1}, {"member": "Al0.67Sc0.33N", "r²SCAN+rVV10": 118.4, "r²SCAN": 119.5, "PBEsol": 117.0, "LDA": 118.1}], "agreement": {"margin": 0.3, "all methods": {"on_each_member's_sign": {"agree": 4, "disagree": 0}, "on_each_pair's_order": {"agree": 6, "disagree": 0}}, "r²SCAN against r²SCAN+rVV10": {"on_each_member's_sign": {"agree": 4, "disagree": 0}, "on_each_pair's_order": {"agree": 6, "disagree": 0}, "mean_difference": -0.175, "mean_absolute_difference_as_percent_of_the_mean_size": 0.5, "mean_absolute_difference_in_changes_between_members_as_percent_of_their_mean_size": 6.2}, "PBEsol against r²SCAN+rVV10": {"on_each_member's_sign": {"agree": 4, "disagree": 0}, "on_each_pair's_order": {"agree": 6, "disagree": 0}, "mean_difference": -0.7, "mean_absolute_difference_as_percent_of_the_mean_size": 0.5, "mean_absolute_difference_in_changes_between_members_as_percent_of_their_mean_size": 3.2}, "LDA against r²SCAN+rVV10": {"on_each_member's_sign": {"agree": 4, "disagree": 0}, "on_each_pair's_order": {"agree": 6, "disagree": 0}, "mean_difference": 1.52, "mean_absolute_difference_as_percent_of_the_mean_size": 1.2, "mean_absolute_difference_in_changes_between_members_as_percent_of_their_mean_size": 9.7}}}]}